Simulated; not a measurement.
{"formula": "KErO2", "space_group": "R-3m", "property": "dielectric response", "method": {"name": "r²SCAN perturbation theory, at 0 K", "program": "our DFT code", "known_error": "In our tests against measurements, in r²SCAN, electronic permittivities of main-group and closed-shell compounds were typically 4% too high (65 crystals), and static ones under 20 were 4% off (85, mostly measured at room temperature); in oxides with 4f in the core, three electronic ones were within 7% and four static ones under 30 were 1 to 22% off."}, "notes": ["The indices and the reflectance, at normal incidence, hold well below the gap and above the vibrations, and the polarisability is by Clausius and Mossotti's relation. A single permittivity is a mean over directions, and the single index and the reflectance follow from the mean electronic permittivity. The principal indices are listed lowest first, and the birefringence is their spread.", "Tensors have x along a and y in the plane of a and b, and a Born tensor is that of the atom at its site's listed position, with a row for each direction of the field.", "The listed frequencies are harmonic, at Γ and transverse, with each degenerate set given once. Stability away from Γ wasn't calculated.", "The remaining notes are on the crystal's structure and ground state.", "Er is calculated as trivalent, with its 4f electrons held in the core, so their moment and levels are left out. Its PAW file is pslibrary's, regenerated with an added f projector that was set by agreement with VASP.", "The gap in r²SCAN is usually too narrow, but the 4f levels that are left out, above all Pr's and Tb's, can really lie inside a wide gap, and make the real one narrower still."], "caution": "The crystal's structure or ground state is in some doubt; see the notes after the results.", "structure": {"cell": {"a": 3.409, "c": 18.545}, "sites": [["K", "3a", 0, 0, 0], ["Er", "3b", 0, 0, 0.5], ["O", "6c", 0, 0, 0.2282]], "relaxed_in": "r²SCAN", "starting_structure": "a calculated one from the Materials Project"}, "values": {"static_permittivity": 13.1, "electronic_permittivity": 3.34, "ionic_permittivity": 9.76, "refractive_index": 1.83, "principal_refractive_indices": [1.738, 1.87, 1.87], "birefringence": 0.131, "reflectance_below_the_gap": 0.086, "electronic_polarisability_Å3_per_formula_unit": 6.51, "static_permittivity_tensor": [[15.4, 0, 0], [0, 15.4, 0], [0, 0, 8.4]], "electronic_permittivity_tensor": [[3.5, 0, 0], [0, 3.5, 0], [0, 0, 3.02]], "born_charges_e": [{"site": "K", "mean": 1.19, "tensor": [[1.03, 0, 0], [0, 1.03, 0], [0, 0, 1.51]]}, {"site": "Er", "mean": 3.54, "tensor": [[4.11, 0, 0], [0, 4.11, 0], [0, 0, 2.38]]}, {"site": "O", "mean": -2.36, "tensor": [[-2.57, 0, 0], [0, -2.57, 0], [0, 0, -1.95]]}], "infrared_active_frequencies_cm-1": [103, 203, 252, 355], "permittivity_that_each_adds": [0.06, 0.9, 7.91, 0.89], "other_optical_frequencies_cm-1": [376, 496], "highest_polar_longitudinal_frequency_cm-1": 529}, "ground_state": {"method": "r²SCAN", "program": "our DFT code", "energy_above_hull_meV_per_atom": 0, "magnetic_order_without_4f_moments": "none"}, "notes_on_the_results": {"notes": ["Of the 9.76 that the ions add to the mean permittivity, 7.91 comes from the vibration at 252 cm⁻¹ (kinetic energy 87% O and 12% Er), 0.90 from that at 203 cm⁻¹ (81% K) and 0.89 from that at 355 cm⁻¹ (77% O and 21% Er). The polar vibrations' mean frequency, weighted by what each adds and taken over inverse squares, is 252 cm⁻¹.", "The lowest optical vibration's kinetic energy is 82% K and 18% Er, and the highest one's 100% O.", "The structure's symmetry forbids piezoelectricity.", "The remaining notes are on the crystal's structure and ground state.", "Learned potentials relaxed some other structures of this formula and put them higher, and DFT didn't calculate them, so one may still be lower."]}, "run_times": {"this_property": ["Our DFT code, r²SCAN DFPT Γ-point phonons, permittivity and Born charges with their ground state (4 atoms, 196 k-points, 256-point k-mesh for the field's response in a reduced basis, 480-point k-mesh for the sum of the electric susceptibility): 1.8 min on 4 vCPUs (AMD EPYC)."]}}